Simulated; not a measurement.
{"formula": "TlAlGeS3", "space_group": "P2_1/m", "property": "doping limits", "method": {"name": "r²SCAN supercells of the charged native defects, at one k-point, corrected for their size, and set against HSE06's band edges", "program": "VASP 6.6.1, with our DFT code for the band edges and the permittivity, and pydefect 0.10.1 for the correction", "known_error": "Where two crystals' limits differed by 0.75 eV or more, the one with the lower value had reached the higher measured carrier density in 26 of 26 p-type pairs, mostly against three oxides, and 36 of 47 n-type ones, and in wide gaps the limits can be too hopeful by 0.7 eV or more."}, "notes": ["The limits are from vacancies of Tl, Al, Ge and S; interstitial Tl, Al, Ge and S; the antisites S on Al, S on Tl, S on Ge, Al on S, Al on Tl, Al on Ge, Tl on S, Tl on Ge, Ge on Al, Ge on Tl and Ge on S. Net charges are in brackets, with any spin. With its electrons paired, each is taken at its usual charges, or, if it has none, at growing charges of both signs, up to one that is too great for it, and beyond 4 only as far as its ions' full charges lead. Unpaired electrons are tried where one of those states has a level for them. A listed state needn't be the defect's stable one anywhere in the gap, and at a high charge may include carriers that the host traps beside it. The supercell has 48 atoms, and its images lie 10.5 Å apart. There, at one mean-value k-point, away from Γ, VASP relaxed 121 defect structures with PBEsol, and then, with r²SCAN, each defect's best at each charge that it held. A relaxation stops, often at its first step in the second functional, once it is predicted to gain under 4 meV more in the first or 8 meV in the second, and that gain is counted. One that runs out of steps may have up to 50 meV left. The size correction (after Kumagai and Oba) uses a static permittivity of 14 to 29 by axis.", "A limit is the Fermi level at which the first of these native defects costs nothing, and says nothing of whether a dopant dissolves or is shallow.", "The remaining notes are on the crystal's structure and ground state.", "With spin–orbit coupling a gap in r²SCAN is usually too narrow, so it needn't be nearer the real one than the gap without."], "caution": "The crystal's structure or ground state is in some doubt; see the notes after the results.", "values": {"host_band_gap_eV": 1.11, "p_type_limit_above_valence_band_eV": -0.45, "n_type_limit_below_conduction_band_eV": 1.2, "growth_for_these_limits": "the only one that competing phases leave"}, "structure": {"cell": {"a": 8.073, "b": 3.593, "c": 10.081, "beta": 110.19}, "sites": [["Tl", "2e", 0.2228, 0.25, 0.2556], ["Al", "2e", 0.6257, 0.25, 0.1481], ["Ge", "2e", 0.1456, 0.25, 0.5592], ["S", "2e", 0.152, 0.25, 0.7917], ["S", "2e", 0.5937, 0.25, 0.9055], ["S", "2e", 0.6422, 0.25, 0.3962]], "relaxed_in": "r²SCAN", "starting_structure": "a calculated one from the Open Quantum Materials Database"}, "ground_state": {"method": "r²SCAN", "program": "our DFT code", "energy_above_hull_meV_per_atom": 59, "magnetic_order": "none"}, "notes_on_the_results": {"notes": ["Aligned by the mean electrostatic potential, HSE06's valence-band top lies 0.13 eV below r²SCAN's, and its conduction-band bottom 0.08 eV above r²SCAN's, whose gap is 0.90 eV with the supercell's settings. These values leave out spin–orbit coupling, which narrows the ground state's gap by 0.20 eV. The chemical potentials are bounded by the crystal's competing phases, calculated in our DFT code with r²SCAN at 0 K. Any lower form of its own formula is ignored. These energies put the crystal 59 meV per atom above its competing phases of other formulas, so it is taken as level with them, which narrows the chemical potentials' range or fixes them. No growth is in equilibrium with so unstable a crystal. Its own atoms' chemical potentials are on average 0.06 eV higher than those that are used, and one element's may be many times that, which could shift a limit either way.", "p-type limit: −0.45 eV, counted from the valence-band top into the gap, and so inside the band. Only with the Fermi level there would Ge on Al (+) cost nothing. This is with chemical potentials, counted from the elements at 0 K, of −0.70 eV for Tl, −2.30 eV for Al, 0.00 eV for Ge and −0.61 eV for S, in equilibrium with elemental Ge, solid Tl₃Al₇S₁₂ from the Materials Project, solid TlAlS₂ from the Materials Project and solid Tl₂Ge₂S₅ from the Materials Project.", "In that growth, with the Fermi level at the valence-band top, the formation energies, in the order in which the donors would pin it, are 0.45 eV for Ge on Al (+), 0.52 eV for Ge on Tl (+), 1.62 eV for Tl on S (3+), 1.25 eV for the S vacancy (2+), 1.37 eV for interstitial Ge (2+), 0.69 eV for Al on Ge (+), 0.79 eV for interstitial Tl (+), 2.47 eV for interstitial Al (3+), 1.64 eV for Tl on S (2+, spin 1/2), 1.21 eV for the S vacancy (+, spin 1/2), 2.51 eV for S on Ge (2+), 1.33 eV for Tl on Ge (+), 4.19 eV for Al on S (3+), 2.85 eV for Al on Tl (2+), 2.87 eV for interstitial Al (2+, spin 1/2), 1.64 eV for Tl on S (+), 1.74 eV for interstitial Ge (+, spin 1/2), 4.17 eV for Al on S (2+, spin 1/2), 2.43 eV for Al on Tl (+, spin 1/2), 2.57 eV for S on Ge (+, spin 1/2), 3.40 eV for S on Al (+) and 4.07 eV for Al on S (+). Where a defect costs more at a greater charge, by these energies it never takes that charge with the Fermi level in the gap. Ge on Al (+) has 6 S at 2.36 to 2.48 Å, where Al had 6 S at 2.37 to 2.46 Å.", "n-type limit: 1.20 eV, counted from the conduction-band bottom into the gap. With the Fermi level there, the Tl vacancy (−) costs nothing. This is in the same growth.", "In that growth, with the Fermi level at the conduction-band bottom, the formation energies, in the order in which the acceptors would pin it, are −1.20 eV for the Tl vacancy (−), −1.37 eV for the Ge vacancy (2−), −1.22 eV for the Al vacancy (3−), −0.26 eV for Ge on Al (−), −0.03 eV for interstitial S (2−), 0.20 eV for Tl on Ge (−), 0.89 eV for the S vacancy (2−), 0.98 eV for Ge on S (2−), 0.69 eV for interstitial S (−, spin 1/2), 2.55 eV for Tl on S (3−), 2.21 eV for Tl on S (2−, spin 1/2), 1.27 eV for the S vacancy (−, spin 1/2), 1.41 eV for Ge on S (−, spin 1/2), 4.35 eV for Al on S (3−), 1.97 eV for Tl on S (−), 4.40 eV for Al on S (2−, spin 1/2) and 4.61 eV for Al on S (−). Where a defect costs more at a greater charge, by these energies it never takes that charge with the Fermi level in the gap. For a lower form of interstitial S (2−) there is only a rough estimate from PBEsol, by which it would pin the Fermi level later. Around the Tl vacancy (−), its 7 nearest S (at first 3.12 to 3.75 Å away) move by under 0.05 Å on average, its nearest Ge (at first 3.33 Å away) moves about 0.05 Å inwards, its 2 nearest Tl (at first 3.59 Å away) move about 0.25 Å inwards, and its nearest Al (at first 3.77 Å away) moves by under 0.05 Å on average.", "Interstitial Tl (3+), interstitial Tl (2+), interstitial Ge (4+), interstitial Ge (3+), S on Al (3+), S on Al (2+), S on Tl (3+), S on Tl (+), S on Tl (2+), Al on S (5+), Al on S (4+), Ge on Tl (3+) and Ge on Tl (2+) are left out, since each doesn't hold that charge here, and takes electrons from the valence band or from distant atoms. Whether a defect holds a charge was tested only in PBEsol or r²SCAN, so a state that is left out might be held with the Fermi level between r²SCAN's band edge and HSE06's. The p-type limit lies beyond r²SCAN's own band edge, so such a state could pin the Fermi level sooner. A hole or an electron in a wide orbital that is made of a band's own states is taken to move with that band's edge from r²SCAN to HSE06. The formation energies above include that change, which is 0.27 eV for the S vacancy (2+), 0.13 eV for interstitial Ge (+, spin 1/2), 0.27 eV for S on Ge (2+), 0.13 eV for S on Ge (+, spin 1/2), 0.27 eV for Al on Tl (2+), 0.13 eV for Tl on S (2+, spin 1/2), 0.27 eV for Tl on Ge (+), 0.08 eV for the S vacancy (−, spin 1/2), 0.16 eV for Tl on S (3−) and 0.08 eV for Tl on S (2−, spin 1/2).", "The remaining notes are on the crystal's structure and ground state.", "Without spin–orbit coupling, a narrow gap in r²SCAN of a compound of Sb, Te, Hg or Tl can be too wide as well as too narrow."]}, "run_times": {"this_property": ["Our DFT code, r²SCAN single point, 2 runs (12 atoms): 10 s (40 k-points) and 19 s (144 k-points) on 4 vCPUs (Intel Xeon).", "Our DFT code, HSE06 single point with band energies (12 atoms, 70 k-points, bands at 5 k-points): 5.9 min on 16 vCPUs (Intel Xeon).", "Our DFT code, r²SCAN single point with band energies (12 atoms, 70 k-points, bands at 4 k-points): 11 s on 4 vCPUs (Intel Xeon).", "Our DFT code, r²SCAN DFPT Γ-point phonons, permittivity and Born charges with their ground state (12 atoms, 72 k-points, further k-points of its own for the field's response): 58 s on 16 vCPUs (AMD EPYC).", "Our DFT code, r²SCAN DFPT Γ-point phonons with their ground state (12 atoms, 336 k-points): 74 s on 16 vCPUs (Intel Xeon).", "pydefect, finite-size charge corrections, 163 runs: 2 to 4 s each on 4 vCPUs, summing to 5.7 min.", "Its runs, timed or not, include those on the perfect crystal, and any on an element, but not those behind its hull of competing phases."]}}